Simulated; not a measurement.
{"material": "amorphous Hf₀.₆Nb₀.₄O₂.₂ on SiGe₃", "family": "amorphous insulators on silicon, germanium and other cubic channels", "design": {"channel": "SiGe3", "host": "Hf", "guest": "Nb", "share": 0.4, "nitrogen": 0}, "what": "one periodic stack of amorphous Hf₀.₆Nb₀.₄O₂.₂ and SiGe₃(001), with two interfaces", "formula": "Hf21Nb14Ge64O93Si24", "method": "A stack is periodic, with two abrupt interfaces on SiGe₃(001), and has no native oxide, interlayer, hydrogen or fixed charge. The insulator has just enough extra anions to take the electrons of the faces' cut bonds. The channel is an unstrained, ordered cell of eight atoms, and not a random alloy. The insulator was melted and quenched between the faces by the learned potential PET-MAD, with every mass set to 25 u, under restraints that keep the channel whole, its back bonds free of anions, the anions apart and the film unpolarised. Then r²SCAN relaxed it for up to about eight steps at one k-point, with the channel's inner planes held, and lined up the two sides by the potentials at their atoms. The insulator's edges are medians over 6 cells of the glass alone, which PET-MAD quenched and r²SCAN relaxed. They are from PBE0 with 1/ε∞ of exact exchange, in one snapshot of PET-MAD's zero-point and 300 K vibrations. The channel's edges are HSE06's at r²SCAN's lattice, with the valence edge raised as spin–orbit coupling raises r²SCAN's. The code is our DFT code, but for the channel's lattice and spin–orbit shift and the glass's ε∞, which are VASP's.", "check_against_measurements": {"summary": "This method failed its check, against internal photoemission from one group on 12 channels and photoemission from seven groups on silicon. Between channels, a change in the insulator's conduction edge over the channel's valence edge was 0.68 eV off (root mean square), where 0.5 was allowed and predicting no change gives 0.70. A change of insulator was 0.69 eV off for electrons, against 0.64, and 0.87 for holes, against 0.92. Without silica, both were about twice as far off as predicting no change. Against internal photoemission, the conduction edges of insulators other than silica lay 0.5 eV too low on silicon, on average, and 0.5 eV too high on germanium. Barriers for holes were 0.7 eV too high on average, and Al₂O₃'s and HfO₂'s on silicon 0.9 to 2.3 eV too high. Nine of the alloy channels weren't compared, SiGe among them. The channel's gap, which the barrier for electrons subtracts, is unchecked, as are the density, the permittivity and the bonds.", "properties": {}}, "caveats": ["The potential feels no long-range field, and it sets where the ions near the interface end up, and so the interface's dipole. Melting eight pairs again in r²SCAN moved their mean barriers by up to 0.7 eV, and the standard errors leave that out.", "A stack has a gap if r²SCAN gives it over 0.3 eV at its one k-point. The others are averaged in, and the mean is unsound if they are the majority.", "By our own rule, a cell is partly crystallised if its cations' strongest Bragg peak is over half a perfect crystal's. Glassy ones have 0.15 to 0.4 of it, and some lie between.", "The hybrid's gaps of these glasses can miss those of real films by about 2 eV either way. Silica's is 9.9 eV against a measured 8.9 (Afanas'ev and Stesmans, 2000)."], "this_stack": {"electron_barrier_ev": 2.118, "hole_barrier_ev": 2.576, "r2scan_gap_at_one_k_point_ev": 1.226}, "mean_of_all_stacks": {"electron_barrier_ev": 1.458, "hole_barrier_ev": 3.238, "percent_with_a_gap": 100.0}, "partly_crystallised": false, "strongest_bragg_peak_of_the_cations": 0.406, "mean_atom_of_the_channel_faces": {"bonds_to_insulator_anions": 2.0, "bonds_to_insulator_cations": 0.0, "bonds_along_the_face": 0.0, "share_with_under_four_bonds": 0.0}, "largest_force_left_ev_angstrom": 0.129, "quench_ps": 13.8, "structure_from_learned_potential": {"lattice_angstrom": [[11.229, 0.0, 0.0], [0.0, 11.229, 0.0], [0.0, 0.0, 31.148]], "sites_fractional": [["Ge", 0.9859, 0.9883, 0.4435], ["Ge", 0.2261, 0.2754, 0.4508], ["Ge", 0.0079, 0.5211, 0.4476], ["Ge", 0.2258, 0.7258, 0.4487], ["Ge", 0.508, 0.035, 0.4463], ["Ge", 0.7336, 0.2277, 0.4502], ["Ge", 0.4673, 0.4543, 0.4545], ["Ge", 0.7441, 0.7779, 0.4427], ["Ge", 0.3538, 0.1355, 0.4063], ["Ge", 0.3755, 0.6131, 0.4084], ["Ge", 0.8672, 0.1256, 0.4012], ["Ge", 0.8589, 0.6222, 0.4047], ["Si", 0.1158, 0.3879, 0.4005], ["Si", 0.1297, 0.8737, 0.4037], ["Si", 0.6177, 0.368, 0.4072], ["Si", 0.6091, 0.8899, 0.4006], ["Si", 0.2492, 0.9985, 0.361], ["Si", 0.25, 0.5014, 0.3599], ["Si", 0.7461, 0.9978, 0.3585], ["Si", 0.7404, 0.4918, 0.362], ["Ge", 0.9986, 0.2518, 0.3599], ["Ge", 0.9966, 0.7486, 0.3613], ["Ge", 0.4946, 0.2485, 0.3611], ["Ge", 0.495, 0.7468, 0.3618], ["Ge", 0.1264, 0.1236, 0.3154], ["Ge", 0.3736, 0.3764, 0.3154], ["Ge", 0.1264, 0.6236, 0.3154], ["Ge", 0.3736, 0.8764, 0.3154], ["Ge", 0.6264, 0.1236, 0.3154], ["Ge", 0.8736, 0.3764, 0.3154], ["Ge", 0.6264, 0.6236, 0.3154], ["Ge", 0.8736, 0.8764, 0.3154], ["Ge", 0.0014, 0.9986, 0.2694], ["Ge", 0.2486, 0.2514, 0.2694], ["Ge", 0.0014, 0.4986, 0.2694], ["Ge", 0.2486, 0.7514, 0.2694], ["Ge", 0.5014, 0.9986, 0.2694], ["Ge", 0.7486, 0.2514, 0.2694], ["Ge", 0.5014, 0.4986, 0.2694], ["Ge", 0.7486, 0.7514, 0.2694], ["Ge", 0.3736, 0.1236, 0.2243], ["Ge", 0.3736, 0.6236, 0.2243], ["Ge", 0.8736, 0.1236, 0.2243], ["Ge", 0.8736, 0.6236, 0.2243], ["Si", 0.1264, 0.3764, 0.2243], ["Si", 0.1264, 0.8764, 0.2243], ["Si", 0.6264, 0.3764, 0.2243], ["Si", 0.6264, 0.8764, 0.2243], ["Si", 0.2486, 0.9986, 0.1803], ["Si", 0.2486, 0.4986, 0.1803], ["Si", 0.7486, 0.9986, 0.1803], ["Si", 0.7486, 0.4986, 0.1803], ["Ge", 0.0014, 0.2514, 0.1802], ["Ge", 0.0014, 0.7514, 0.1802], ["Ge", 0.5014, 0.2514, 0.1802], ["Ge", 0.5014, 0.7514, 0.1802], ["Ge", 0.1264, 0.1236, 0.1352], ["Ge", 0.3736, 0.3764, 0.1352], ["Ge", 0.1264, 0.6236, 0.1352], ["Ge", 0.3736, 0.8764, 0.1352], ["Ge", 0.6264, 0.1236, 0.1352], ["Ge", 0.8736, 0.3764, 0.1352], ["Ge", 0.6264, 0.6236, 0.1352], ["Ge", 0.8736, 0.8764, 0.1352], ["Ge", 0.0059, 0.9982, 0.0881], ["Ge", 0.2537, 0.2445, 0.0872], ["Ge", 0.008, 0.4981, 0.089], ["Ge", 0.2472, 0.7496, 0.0888], ["Ge", 0.5086, 0.9983, 0.0868], ["Ge", 0.7472, 0.2533, 0.088], ["Ge", 0.506, 0.501, 0.0898], ["Ge", 0.7513, 0.7483, 0.0869], ["Ge", 0.3859, 0.1234, 0.0397], ["Ge", 0.3704, 0.6161, 0.0463], ["Ge", 0.8733, 0.1212, 0.0451], ["Ge", 0.8821, 0.6193, 0.0431], ["Si", 0.138, 0.3795, 0.0441], ["Si", 0.1375, 0.881, 0.042], ["Si", 0.6419, 0.3972, 0.0432], ["Si", 0.6419, 0.884, 0.04], ["Si", 0.2855, 0.9731, 0.9965], ["Si", 0.2895, 0.4652, 0.9988], ["Si", 0.7928, 0.9846, 0.9929], ["Si", 0.7922, 0.4825, 0.9922], ["Ge", 0.9865, 0.2694, 0.0058], ["Ge", 0.993, 0.7662, 0.0009], ["Ge", 0.5122, 0.2761, 0.0021], ["Ge", 0.4866, 0.763, 0.0077], ["Hf", 0.8997, 0.6466, 0.9074], ["Hf", 0.8143, 0.1072, 0.7922], ["O", 0.8202, 0.6654, 0.7087], ["O", 0.2809, 0.9497, 0.7734], ["O", 0.9328, 0.8376, 0.7452], ["O", 0.3468, 0.4775, 0.7989], ["O", 0.4354, 0.2549, 0.8227], ["O", 0.9556, 0.168, 0.5712], ["O", 0.947, 0.7994, 0.876], ["O", 0.2849, 0.8013, 0.5813], ["Nb", 0.5339, 0.3102, 0.772], ["Nb", 0.1571, 0.9987, 0.8072], ["O", 0.0539, 0.6119, 0.6771], ["Nb", 0.5864, 0.7181, 0.909], ["O", 0.7956, 0.0059, 0.7368], ["O", 0.5727, 0.8661, 0.7451], ["Nb", 0.3665, 0.6223, 0.8256], ["O", 0.2262, 0.534, 0.9602], ["O", 0.152, 0.3594, 0.7291], ["O", 0.7309, 0.5753, 0.5419], ["O", 0.7424, 0.2081, 0.6363], ["Hf", 0.726, 0.623, 0.6562], ["O", 0.5891, 0.4618, 0.776], ["O", 0.8633, 0.5894, 0.6177], ["O", 0.1877, 0.1883, 0.8009], ["O", 0.1891, 0.405, 0.6368], ["O", 0.9203, 0.2452, 0.8145], ["Nb", 0.0772, 0.7137, 0.7225], ["O", 0.6045, 0.2826, 0.8848], ["O", 0.5493, 0.0175, 0.6619], ["O", 0.1199, 0.6198, 0.4682], ["Hf", 0.9728, 0.2895, 0.5267], ["O", 0.2127, 0.0077, 0.8658], ["O", 0.5885, 0.6649, 0.6128], ["O", 0.8494, 0.3529, 0.8848], ["O", 0.8736, 0.5926, 0.8457], ["O", 0.5108, 0.6331, 0.8649], ["Hf", 0.4118, 0.8672, 0.5363], ["O", 0.2401, 0.0126, 0.9486], ["O", 0.752, 0.7185, 0.7837], ["O", 0.824, 0.2593, 0.4943], ["Nb", 0.9238, 0.4163, 0.8348], ["O", 0.0915, 0.1264, 0.711], ["O", 0.2682, 0.7531, 0.9144], ["O", 0.0058, 0.057, 0.7785], ["O", 0.4114, 0.7761, 0.6714], ["Nb", 0.8604, 0.8829, 0.5216], ["O", 0.7957, 0.9591, 0.5686], ["O", 0.2639, 0.7654, 0.5024], ["Hf", 0.8998, 0.574, 0.5539], ["O", 0.0515, 0.1971, 0.9624], ["O", 0.0178, 0.6441, 0.7729], ["O", 0.7287, 0.1016, 0.8696], ["Nb", 0.413, 0.6595, 0.7136], ["O", 0.3731, 0.5144, 0.6909], ["O", 0.9787, 0.0579, 0.8891], ["O", 0.7739, 0.0466, 0.946], ["O", 0.8739, 0.2176, 0.737], ["O", 0.6239, 0.2355, 0.9654], ["Hf", 0.3455, 0.9077, 0.8963], ["Hf", 0.2807, 0.3593, 0.6879], ["O", 0.0254, 0.696, 0.9521], ["O", 0.4258, 0.9828, 0.4899], ["Hf", 0.9234, 0.7598, 0.8101], ["O", 0.5526, 0.0006, 0.8181], ["O", 0.9764, 0.9994, 0.5008], ["O", 0.5851, 0.6393, 0.7125], ["Hf", 0.0513, 0.2447, 0.7605], ["O", 0.918, 0.0152, 0.6582], ["O", 0.3866, 0.8734, 0.9832], ["Nb", 0.4539, 0.9123, 0.7834], ["O", 0.7235, 0.465, 0.6914], ["O", 0.8866, 0.8776, 0.9809], ["O", 0.9553, 0.472, 0.4977], ["O", 0.9613, 0.4106, 0.5745], ["O", 0.0865, 0.4004, 0.8173], ["O", 0.8308, 0.9385, 0.8228], ["O", 0.3883, 0.8444, 0.8388], ["Nb", 0.4887, 0.1403, 0.6949], ["Hf", 0.7443, 0.2322, 0.9172], ["O", 0.721, 0.8106, 0.4985], ["O", 0.7445, 0.7697, 0.9035], ["Nb", 0.1983, 0.5996, 0.9038], ["Hf", 0.7302, 0.5595, 0.7528], ["Hf", 0.2533, 0.3371, 0.8331], ["O", 0.3451, 0.3634, 0.4712], ["O", 0.5065, 0.7355, 0.5172], ["Hf", 0.8451, 0.0916, 0.6092], ["O", 0.4478, 0.0613, 0.7435], ["O", 0.7072, 0.8138, 0.6644], ["Hf", 0.7461, 0.8324, 0.7302], ["O", 0.0452, 0.5381, 0.893], ["O", 0.9399, 0.3568, 0.665], ["O", 0.6541, 0.2026, 0.7967], ["O", 0.534, 0.4821, 0.5031], ["O", 0.8655, 0.3576, 0.98], ["O", 0.2395, 0.6937, 0.729], ["O", 0.8408, 0.4467, 0.7826], ["Nb", 0.5472, 0.1485, 0.8546], ["O", 0.0811, 0.8578, 0.8102], ["O", 0.1209, 0.2509, 0.4922], ["O", 0.3912, 0.3724, 0.9826], ["Nb", 0.2334, 0.6641, 0.5562], ["Hf", 0.5571, 0.6, 0.5501], ["O", 0.6271, 0.1208, 0.4687], ["Hf", 0.8436, 0.9497, 0.8867], ["Nb", 0.989, 0.9969, 0.7128], ["O", 0.2039, 0.261, 0.8867], ["Hf", 0.7899, 0.298, 0.6883], ["O", 0.4043, 0.3004, 0.7366], ["O", 0.3615, 0.5694, 0.5619], ["O", 0.3672, 0.2105, 0.6632], ["O", 0.2168, 0.6644, 0.8398], ["O", 0.0964, 0.8782, 0.6969], ["O", 0.5207, 0.8618, 0.9095], ["Hf", 0.5459, 0.8483, 0.6392], ["O", 0.0944, 0.6002, 0.5785], ["O", 0.4262, 0.7117, 0.7757], ["O", 0.4425, 0.0759, 0.8904], ["O", 0.6144, 0.2464, 0.7155], ["Hf", 0.0319, 0.4755, 0.6346], ["O", 0.5159, 0.913, 0.5823], ["O", 0.941, 0.7492, 0.537], ["O", 0.8804, 0.8655, 0.4493], ["Hf", 0.1286, 0.1239, 0.9126], ["O", 0.5414, 0.6707, 0.9645], ["O", 0.7779, 0.5571, 0.9478], ["O", 0.3023, 0.4906, 0.8783]]}, "structure_after_r2scan": {"lattice_angstrom": [[11.229, 0.0, 0.0], [0.0, 11.229, 0.0], [0.0, 0.0, 31.148]], "sites_fractional": [["Ge", 0.9914, 0.9874, 0.443], ["Ge", 0.2314, 0.2753, 0.4506], ["Ge", 0.0125, 0.5205, 0.4487], ["Ge", 0.2253, 0.7251, 0.448], ["Ge", 0.5104, 0.034, 0.448], ["Ge", 0.7357, 0.2257, 0.4511], ["Ge", 0.4696, 0.4533, 0.4535], ["Ge", 0.7483, 0.7775, 0.4412], ["Ge", 0.3569, 0.1333, 0.4073], ["Ge", 0.3758, 0.6136, 0.4089], ["Ge", 0.8708, 0.1263, 0.4022], ["Ge", 0.8622, 0.6209, 0.4057], ["Si", 0.1192, 0.3875, 0.4013], ["Si", 0.1312, 0.8728, 0.4033], ["Si", 0.6209, 0.3671, 0.4078], ["Si", 0.6105, 0.8897, 0.4016], ["Si", 0.2512, 0.999, 0.3606], ["Si", 0.251, 0.5021, 0.3597], ["Si", 0.7478, 0.9988, 0.3588], ["Si", 0.7423, 0.4921, 0.3619], ["Ge", 0.0001, 0.2531, 0.3597], ["Ge", 0.9965, 0.7488, 0.3611], ["Ge", 0.4961, 0.2486, 0.3612], ["Ge", 0.4956, 0.7473, 0.3615], ["Ge", 0.1264, 0.1236, 0.3154], ["Ge", 0.3736, 0.3764, 0.3154], ["Ge", 0.1264, 0.6236, 0.3154], ["Ge", 0.3736, 0.8764, 0.3154], ["Ge", 0.6264, 0.1236, 0.3154], ["Ge", 0.8736, 0.3764, 0.3154], ["Ge", 0.6264, 0.6236, 0.3154], ["Ge", 0.8736, 0.8764, 0.3154], ["Ge", 0.0014, 0.9986, 0.2694], ["Ge", 0.2486, 0.2514, 0.2694], ["Ge", 0.0014, 0.4986, 0.2694], ["Ge", 0.2486, 0.7514, 0.2694], ["Ge", 0.5014, 0.9986, 0.2694], ["Ge", 0.7486, 0.2514, 0.2694], ["Ge", 0.5014, 0.4986, 0.2694], ["Ge", 0.7486, 0.7514, 0.2694], ["Ge", 0.3736, 0.1236, 0.2243], ["Ge", 0.3736, 0.6236, 0.2243], ["Ge", 0.8736, 0.1236, 0.2243], ["Ge", 0.8736, 0.6236, 0.2243], ["Si", 0.1264, 0.3764, 0.2243], ["Si", 0.1264, 0.8764, 0.2243], ["Si", 0.6264, 0.3764, 0.2243], ["Si", 0.6264, 0.8764, 0.2243], ["Si", 0.2486, 0.9986, 0.1803], ["Si", 0.2486, 0.4986, 0.1803], ["Si", 0.7486, 0.9986, 0.1803], ["Si", 0.7486, 0.4986, 0.1803], ["Ge", 0.0014, 0.2514, 0.1802], ["Ge", 0.0014, 0.7514, 0.1802], ["Ge", 0.5014, 0.2514, 0.1802], ["Ge", 0.5014, 0.7514, 0.1802], ["Ge", 0.1264, 0.1236, 0.1352], ["Ge", 0.3736, 0.3764, 0.1352], ["Ge", 0.1264, 0.6236, 0.1352], ["Ge", 0.3736, 0.8764, 0.1352], ["Ge", 0.6264, 0.1236, 0.1352], ["Ge", 0.8736, 0.3764, 0.1352], ["Ge", 0.6264, 0.6236, 0.1352], ["Ge", 0.8736, 0.8764, 0.1352], ["Ge", 0.0037, 0.998, 0.0887], ["Ge", 0.2538, 0.2431, 0.0883], ["Ge", 0.0072, 0.4972, 0.0898], ["Ge", 0.2463, 0.7495, 0.0899], ["Ge", 0.5056, 0.9986, 0.0873], ["Ge", 0.7472, 0.2528, 0.089], ["Ge", 0.5053, 0.5007, 0.0908], ["Ge", 0.7499, 0.7488, 0.0882], ["Ge", 0.3809, 0.121, 0.0394], ["Ge", 0.3681, 0.6151, 0.0478], ["Ge", 0.8704, 0.1206, 0.0452], ["Ge", 0.8785, 0.6185, 0.0449], ["Si", 0.1363, 0.3755, 0.0456], ["Si", 0.1332, 0.8776, 0.0429], ["Si", 0.6393, 0.3943, 0.0447], ["Si", 0.6375, 0.8817, 0.0411], ["Si", 0.2801, 0.9673, 0.9978], ["Si", 0.2861, 0.4638, 0.0017], ["Si", 0.7869, 0.9801, 0.9953], ["Si", 0.7889, 0.4799, 0.9955], ["Ge", 0.9879, 0.2656, 0.0069], ["Ge", 0.9894, 0.7624, 0.0029], ["Ge", 0.5087, 0.2745, 0.0046], ["Ge", 0.4842, 0.7599, 0.0099], ["Hf", 0.8911, 0.6356, 0.9091], ["Hf", 0.8017, 0.0898, 0.7893], ["O", 0.8064, 0.6466, 0.7084], ["O", 0.2684, 0.9344, 0.7748], ["O", 0.9204, 0.8174, 0.7449], ["O", 0.3357, 0.4648, 0.8006], ["O", 0.4217, 0.2373, 0.8226], ["O", 0.9658, 0.1612, 0.5717], ["O", 0.9324, 0.7858, 0.8755], ["O", 0.2761, 0.7924, 0.5798], ["Nb", 0.5203, 0.2887, 0.7717], ["Nb", 0.1429, 0.9833, 0.8075], ["O", 0.0431, 0.594, 0.6794], ["Nb", 0.576, 0.7047, 0.911], ["O", 0.7882, 0.9869, 0.7343], ["O", 0.5631, 0.8523, 0.7456], ["Nb", 0.3574, 0.6107, 0.8267], ["O", 0.2188, 0.528, 0.9631], ["O", 0.1413, 0.3426, 0.7305], ["O", 0.7286, 0.575, 0.543], ["O", 0.7413, 0.1859, 0.6347], ["Hf", 0.7179, 0.6058, 0.6546], ["O", 0.5771, 0.4393, 0.7758], ["O", 0.8592, 0.5787, 0.6179], ["O", 0.1702, 0.1727, 0.8014], ["O", 0.1764, 0.386, 0.6372], ["O", 0.9047, 0.2278, 0.8142], ["Nb", 0.0674, 0.6942, 0.7247], ["O", 0.5884, 0.2658, 0.885], ["O", 0.5298, 0.9933, 0.6647], ["O", 0.1232, 0.6187, 0.4717], ["Hf", 0.9774, 0.2832, 0.5268], ["O", 0.1966, 0.9902, 0.8664], ["O", 0.577, 0.6475, 0.6129], ["O", 0.8355, 0.3366, 0.8859], ["O", 0.8643, 0.5749, 0.8478], ["O", 0.4964, 0.6182, 0.8675], ["Hf", 0.4074, 0.8611, 0.5355], ["O", 0.2299, 0.002, 0.95], ["O", 0.7401, 0.6991, 0.7835], ["O", 0.8274, 0.2514, 0.4958], ["Nb", 0.908, 0.3985, 0.8348], ["O", 0.0787, 0.11, 0.7109], ["O", 0.2588, 0.7399, 0.9167], ["O", 0.9914, 0.0402, 0.7777], ["O", 0.3955, 0.7543, 0.6719], ["Nb", 0.8696, 0.8741, 0.5193], ["O", 0.803, 0.9521, 0.5657], ["O", 0.2625, 0.7723, 0.5007], ["Hf", 0.8976, 0.5681, 0.5536], ["O", 0.0448, 0.1919, 0.9622], ["O", 0.006, 0.6256, 0.7749], ["O", 0.7075, 0.0817, 0.8722], ["Nb", 0.3997, 0.639, 0.7141], ["O", 0.3621, 0.4936, 0.6911], ["O", 0.9639, 0.0437, 0.891], ["O", 0.7641, 0.0367, 0.9479], ["O", 0.8587, 0.2031, 0.736], ["O", 0.6187, 0.2338, 0.9669], ["Hf", 0.3316, 0.8911, 0.8962], ["Hf", 0.2677, 0.3399, 0.6878], ["O", 0.0127, 0.6923, 0.9535], ["O", 0.4316, 0.9855, 0.4929], ["Hf", 0.9092, 0.7418, 0.8102], ["O", 0.5385, 0.9795, 0.8198], ["O", 0.9904, 0.9899, 0.5004], ["O", 0.5716, 0.6236, 0.714], ["Hf", 0.0368, 0.2275, 0.7595], ["O", 0.918, 0.9922, 0.6558], ["O", 0.3816, 0.8678, 0.986], ["Nb", 0.4423, 0.8947, 0.7837], ["O", 0.7084, 0.448, 0.6897], ["O", 0.8828, 0.875, 0.9853], ["O", 0.9577, 0.4671, 0.4981], ["O", 0.9545, 0.4024, 0.5746], ["O", 0.0715, 0.3862, 0.8202], ["O", 0.8156, 0.9262, 0.8227], ["O", 0.3747, 0.8256, 0.8396], ["Nb", 0.4722, 0.1203, 0.6954], ["Hf", 0.7293, 0.2163, 0.9169], ["O", 0.7298, 0.7969, 0.4977], ["O", 0.7334, 0.7618, 0.9063], ["Nb", 0.1898, 0.5843, 0.9055], ["Hf", 0.7149, 0.5409, 0.7516], ["Hf", 0.24, 0.3226, 0.8335], ["O", 0.3489, 0.3631, 0.4715], ["O", 0.5068, 0.7331, 0.5153], ["Hf", 0.8529, 0.0788, 0.6072], ["O", 0.4353, 0.0474, 0.7462], ["O", 0.695, 0.7953, 0.6641], ["Hf", 0.7338, 0.8133, 0.7293], ["O", 0.0358, 0.5272, 0.8973], ["O", 0.927, 0.3449, 0.6656], ["O", 0.6398, 0.18, 0.7963], ["O", 0.5396, 0.4763, 0.502], ["O", 0.87, 0.3613, 0.985], ["O", 0.2291, 0.6705, 0.7324], ["O", 0.8267, 0.4313, 0.7828], ["Nb", 0.5327, 0.1308, 0.8552], ["O", 0.0664, 0.8423, 0.8101], ["O", 0.1257, 0.2489, 0.492], ["O", 0.3889, 0.3727, 0.9856], ["Nb", 0.2226, 0.6591, 0.5529], ["Hf", 0.5526, 0.5961, 0.5482], ["O", 0.6292, 0.1199, 0.47], ["Hf", 0.8283, 0.9356, 0.8867], ["Nb", 0.9797, 0.9764, 0.7119], ["O", 0.1954, 0.2424, 0.8864], ["Hf", 0.7763, 0.2808, 0.6864], ["O", 0.3898, 0.2815, 0.7371], ["O", 0.3544, 0.5682, 0.5565], ["O", 0.3506, 0.1901, 0.6637], ["O", 0.2078, 0.6502, 0.8423], ["O", 0.0927, 0.8595, 0.7009], ["O", 0.5068, 0.8464, 0.911], ["Hf", 0.5317, 0.826, 0.6399], ["O", 0.0912, 0.5902, 0.58], ["O", 0.4175, 0.6967, 0.7764], ["O", 0.4281, 0.0598, 0.8912], ["O", 0.6005, 0.2264, 0.7139], ["Hf", 0.022, 0.4616, 0.6347], ["O", 0.5093, 0.895, 0.5838], ["O", 0.949, 0.7405, 0.5363], ["O", 0.8809, 0.8692, 0.4495], ["Hf", 0.1165, 0.1091, 0.9133], ["O", 0.5356, 0.663, 0.9674], ["O", 0.7698, 0.5503, 0.9505], ["O", 0.2873, 0.4708, 0.8803]]}, "definitions": "The barrier for holes is the channel's valence edge less the insulator's, and that for electrons is the insulator's conduction edge less the channel's. By our own rule, the glass's valence edge passes over one filled level for every 20 anions, which in oxides usually puts it 0.2 to 0.7 eV under the highest, and with nitrogen can put it further. Its conduction edge passes over up to as many empty levels that are spread over fewer than ten atoms.", "run_times": ["r²SCAN and HSE06 on the channel's crystal in our DFT code (8 atoms): 227 s on 16 vCPUs (AMD EPYC).", "melt, quench and vibrations of the glass with PET-MAD, 6 runs (96 atoms): 1,964 to 2,461 s each on 4 vCPUs (AMD EPYC).", "r²SCAN relaxation of the glass in our DFT code, 6 runs (96 atoms): 124 to 821 s each on 16 vCPUs (AMD EPYC).", "levels of the glass in our DFT code, once with HSE06 and twice with dielectric-dependent PBE0, 6 runs (96 atoms): 454 to 756 s each on 16 vCPUs (AMD EPYC, Intel Xeon).", "melt and quench of the insulator on the channel with PET-MAD, 10 runs (216 atoms): 1,114 to 1,412 s each on 16 vCPUs (AMD EPYC).", "r²SCAN relaxation of the stack in our DFT code, 10 runs (216 atoms): 258 to 770 s each on 16 vCPUs (AMD EPYC, Intel Xeon)."]}